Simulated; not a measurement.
{"formula": "Ti3TaO8", "space_group": "P2", "property": "electric field gradients and quadrupole couplings", "method": {"name": "r²SCAN+U (U = 1.4 eV on Ti)", "program": "dft", "known_error": "In our tests on 74 crystals, none a known magnet or with a U, 83 quadrupole couplings lay typically 10% from the measured ones, but small ones can be far off, and in four salts with nearly degenerate d orbitals Fe's Mössbauer splittings were mostly 1.6 to 3 times too large."}, "notes": ["The gradients are for atoms at rest. Vzz is the tensor's principal value of largest size. A coupling is the size of eQVzz/h, for the isotope's tabulated quadrupole moment Q (Stone, IAEA, INDC(NDS)-0833, 2021). A site's number counts its element's sites in the structure's order.", "Spin–orbit coupling is left out, which can move the gradients at and beside Ta. In our tests it moved some heavy elements' by next to nothing, and Bi's in Bi₂Se₃ by over half.", "The gradients are those of the magnetic state, whose order, uneven filling of the orbitals or slight distortion can give a site a gradient or an asymmetry that the structure's symmetry forbids. Where it makes a site's atoms differ, the largest is given. An NQR line leaves out the hyperfine field of that order, which would split it.", "The remaining notes are on the crystal's structure and ground state.", "r²SCAN+U can choose the wrong magnetic order, or give one to a crystal that really has none.", "A U can give moments to a compound with one d electron that really has none, as it does the metal SrVO₃, and VO₂, whose ions really pair."], "caution": "Some of these results are doubtful; see the notes after them.", "values": {"sites": {"Ti1": {"Vzz_1e21_V_per_m2": 7.78, "asymmetry": 0.02, "Vzz_axis": "at 39° to its shortest bond (to O)", "isotope": "49Ti", "quadrupole_coupling_size_MHz": 46.5, "highest_NQR_line_MHz": 9.95}, "Ti2": {"Vzz_1e21_V_per_m2": 2.51, "asymmetry": 0.92, "Vzz_axis": "along b", "isotope": "49Ti", "quadrupole_coupling_size_MHz": 15.0, "highest_NQR_line_MHz": 2.92}, "Ti3": {"Vzz_1e21_V_per_m2": -3.23, "asymmetry": 0.14, "Vzz_axis": "at 37° to its shortest bond (to O)", "isotope": "49Ti", "quadrupole_coupling_size_MHz": 19.3, "highest_NQR_line_MHz": 4.13}, "Ta": {"Vzz_1e21_V_per_m2": 16.9, "asymmetry": 0.73, "isotope": "181Ta", "quadrupole_coupling_size_MHz": 1299, "highest_NQR_line_MHz": 262}, "O1": {"Vzz_1e21_V_per_m2": -2.6, "asymmetry": 0.56, "isotope": "17O", "quadrupole_coupling_size_MHz": 1.61, "highest_NQR_line_MHz": 0.457}, "O2": {"Vzz_1e21_V_per_m2": -2.99, "asymmetry": 0.65, "isotope": "17O", "quadrupole_coupling_size_MHz": 1.85, "highest_NQR_line_MHz": 0.519}, "O3": {"Vzz_1e21_V_per_m2": -3.15, "asymmetry": 0.78, "isotope": "17O", "quadrupole_coupling_size_MHz": 1.95, "highest_NQR_line_MHz": 0.535}, "O4": {"Vzz_1e21_V_per_m2": -3.22, "asymmetry": 0.55, "isotope": "17O", "quadrupole_coupling_size_MHz": 2.0, "highest_NQR_line_MHz": 0.568}}}, "structure": {"cell": {"a": 4.623, "b": 5.563, "c": 5.018, "beta": 89.86}, "sites": [["Ti", "1a", 0, 0, 0], ["Ti", "1b", 0, 0.6707, 0.5], ["Ti", "1c", 0.5, 0.5157, 0], ["Ta", "1d", 0.5, 0.1718, 0.5], ["O", "2e", 0.228, 0.9576, 0.653], ["O", "2e", 0.2316, 0.7202, 0.1723], ["O", "2e", 0.2813, 0.2303, 0.172], ["O", "2e", 0.2695, 0.4651, 0.6709]], "relaxed_in": "r²SCAN+U (U = 1.4 eV on Ti)", "starting_structure": "a guess, made by putting other elements into another crystal's structure, and relaxing or resizing it with learned potentials"}, "ground_state": {"method": "r²SCAN+U", "program": "dft", "energy_above_hull_meV_per_atom": 13, "magnetic_order": "ferromagnetic", "kind_of_order_is_decided_in_this_method": false}, "notes_on_the_results": {"notes": ["Where the asymmetry is near 1, Vzz's sign and axis say little.", "The remaining notes are on the crystal's structure and ground state.", "The magnetic order is undecided, since the lowest states are too close to rank with confidence.", "The gap depends on the order: in r²SCAN+U and on the same k-points, another state, with opposed spins and no net moment, has a gap that is 0.08 eV wider.", "The electrons with a U may settle in several states, and this is the lowest that a search found in this cell."]}, "run_times": {"this_property": ["r²SCAN+U single point with electric field gradients (12 atoms, 320 k-points, spin-polarised): 27 s on 16 vCPUs (AMD EPYC)."]}}